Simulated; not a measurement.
{"formula": "Fe4Co", "space_group": "R-3m", "property": "electric field gradients and quadrupole couplings", "method": {"name": "r²SCAN", "program": "dft", "known_error": "In our tests on 74 crystals, none a known magnet or with a U, 83 quadrupole couplings lay typically 10% from the measured ones, but small ones can be far off, and in four salts with nearly degenerate d orbitals Fe's Mössbauer splittings were mostly 1.6 to 3 times too large."}, "notes": ["The gradients are for atoms at rest. Vzz is the tensor's principal value of largest size. A coupling is the size of eQVzz/h, for the isotope's tabulated quadrupole moment Q (Stone, IAEA, INDC(NDS)-0833, 2021). A site's number counts its element's sites in the structure's order.", "The gradients are those of the magnetic state, whose order, uneven filling of the orbitals or slight distortion can give a site a gradient or an asymmetry that the structure's symmetry forbids. Where it makes a site's atoms differ, the largest is given. An NQR line leaves out the hyperfine field of that order, which would split it.", "The remaining notes are on the crystal's structure and ground state.", "r²SCAN puts the magnetic metals Cr, Fe and Co too low in energy beside many of their compounds, so one that has been made can seem unstable, most of all where that element is among its competing phases.", "r²SCAN can give a metal moments that are too large, or that the real one lacks, and can choose the wrong order."], "caution": "Some of these results are doubtful; see the notes after them.", "values": {"sites": {"Fe1": {"Vzz_1e21_V_per_m2": 1.35, "asymmetry": 0.0}, "Fe2": {"Vzz_1e21_V_per_m2": -0.14, "asymmetry": 0.0}, "Co": {"Vzz_1e21_V_per_m2": 0.36, "asymmetry": 0.0, "Vzz_axis": "along c (towards a neighbouring Fe)", "isotope": "59Co", "quadrupole_coupling_size_MHz": 3.61, "highest_NQR_line_MHz": 0.773}}}, "structure": {"cell": {"a": 4.012, "c": 12.409}, "sites": [["Fe", "6c", 0, 0, 0.1968], ["Fe", "6c", 0, 0, 0.3986], ["Co", "3a", 0, 0, 0]], "relaxed_in": "r²SCAN", "starting_structure": "a calculated one from the Alexandria database"}, "ground_state": {"method": "r²SCAN", "program": "dft", "energy_above_hull_meV_per_atom": 7, "magnetic_order": "ferromagnetic"}, "notes_on_the_results": {"notes": ["By Löwdin's projections, Co's d orbitals hold 7.77 electrons, and dxy + dx²−y² − (dxz + dyz)/2 − dz² is +0.01, with z along the axis of Vzz. These counts move charge from anions to cations, so they compare only between sites with like neighbours, and to about 0.03 electron. A positive imbalance makes Vzz more positive, but uneven p orbitals, which aren't counted, often outweigh it.", "At Fe1 and Fe2, a coarser mesh of k-points may change the gradient by up to a quarter, or by 0.04 × 10²¹ V/m² where it is small.", "The remaining notes are on the crystal's structure and ground state.", "The crystal lies 7 meV per atom above another structure of this formula, one from Alexandria in space group I4/mmm."]}, "run_times": {"this_property": ["r²SCAN single point with electric field gradients, 2 runs (5 atoms, spin-polarised): 37 s (3,584 k-points) and 48 s (6,400 k-points) on 16 vCPUs (AMD EPYC).", "r²SCAN single point (5 atoms, 1,600 k-points, spin-polarised): 52 s on 4 vCPUs (AMD EPYC).", "Together these used 26 vCPU-minutes."]}}